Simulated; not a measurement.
{"formula": "Y2RhPt3Al4", "space_group": "P-4m2", "property": "orbital make-up of the electronic states", "method": {"name": "r²SCAN, with Löwdin's projections of the states", "program": "our DFT code", "known_error": "In our tests on 61 crystals, our DFT code and VASP agreed within 0.05 eV on a centre and 1 point on a share nine times in ten, but another choice of orbitals often changes a share by 10 to 60% of itself, and typically moves a centre by 0.1 eV, or by 0.3 for an early metal's d and 0.7 for a metal's p."}, "notes": ["Our DFT code projects the states on free atoms' orbitals, made orthogonal by Löwdin's method, and our own script averages over energy, so counts and shares are approximate.", "A shell's centre is the mean energy of the middle 80% of its filled states, over all its element's atoms, and its marks are the means around their 10% and 90% points. Its count includes its share of the bonds, so a formally empty shell has one too.", "Energies are from the Fermi level, and states are counted down to −12 eV, or −17 for Y 4d and Al 3p. A shell may have gaps between its marks, so its centre is a mean and needn't be a level. Weight in a distant band can pull a mark far out, and the centre too.", "Densities of states are of both spins, and are converged to about 5%, except beside narrow peaks and in dips. Those at the Fermi level are averaged over about 0.1 eV, so beside a steep edge they take in its tail.", "The rest of the states lies in shells that aren't named, such as most elements' outer s, or in no orbital, as between the atoms. Most metals' empty p shells aren't projected on, so their neighbours' counts and shares take in part of that weight.", "The d shell of Y is wide enough to take in part of the neighbours' states, so its weight in the filled states and at the Fermi level can be too high.", "These states are calculated without spin–orbit coupling, which would split Pt 5d."], "structure": {"cell": {"a": 4.195, "c": 10.272}, "sites": [["Y", "2g", 0, 0.5, 0.2462], ["Rh", "1a", 0, 0, 0], ["Pt", "1b", 0.5, 0.5, 0], ["Pt", "2g", 0, 0.5, 0.6365], ["Al", "1c", 0.5, 0.5, 0.5], ["Al", "1d", 0, 0, 0.5], ["Al", "2g", 0, 0.5, 0.8745]], "relaxed_in": "r²SCAN", "starting_structure": "a calculated one from the Alexandria database"}, "values": {"filled_shells": {"Y 4d": {"electrons_per_atom": 1.9, "centre_eV": -2.66, "lower_mark_eV": -6.3, "upper_mark_eV": -0.2}, "Rh 4d": {"electrons_per_atom": 8.5, "centre_eV": -2.74, "lower_mark_eV": -4.9, "upper_mark_eV": -1.5}, "Pt 5d": {"electrons_per_atom": 9.0, "centre_eV": -4.07, "lower_mark_eV": -5.4, "upper_mark_eV": -2.5}, "Al 3p": {"electrons_per_atom": 2.2, "centre_eV": -3.43, "lower_mark_eV": -6.8, "upper_mark_eV": -0.4}}, "states_at_the_fermi_level_per_eV_per_atom": 0.64, "mean_states_per_eV_per_atom_in_ranges_from_the_fermi_level": {"−1.5 to 0 eV": 0.43, "−0.3 to 0 eV": 0.57, "0 to 0.3 eV": 0.51, "0 to 1.5 eV": 0.46}, "shares_at_the_fermi_level_percent": {"Al 3p": 37, "Y 4d": 33, "Pt 5d": 12, "Rh 4d": 5, "the rest": 13}, "states_at_the_fermi_level_per_eV_per_atom_of_its_element": {"Y 4d": 1.06, "Rh 4d": 0.31, "Pt 5d": 0.26, "Al 3p": 0.59}}, "ground_state": {"method": "r²SCAN", "program": "our DFT code", "energy_above_hull_meV_per_atom": 33, "magnetic_order": "none"}, "notes_on_the_results": {"notes": ["Within 1.5 eV of the Fermi level the density of states, per eV and atom and averaged over about 0.1 eV, is highest (0.64) at the Fermi level. Within 1.5 eV of the Fermi level it is lowest (0.32) at −1.35 eV."]}, "run_times": {"this_property": ["Our DFT code, r²SCAN single point with density of states (10 atoms, 324 k-points, 1,792-point k-mesh for the density of states): 25 s on 16 vCPUs (AMD EPYC)."]}}